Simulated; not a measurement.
{"formula": "KZn2(BO3)Cl2", "space_group": "R32", "property": "Seebeck coefficient against doping and temperature", "of": {"carriers": "electrons"}, "method": {"name": "Boltzmann equation at a constant relaxation time, on HSE06's bands with spin–orbit coupling, as our own script fitted them to its levels and r²SCAN's", "program": "The DFT code and BoltzTraP2 26.3.1", "known_error": "In our only tests with gaps over 1 eV in r²SCAN, on three oxides and TiCoSb, whose gaps reach 2.2 eV, it fell short of all 14 measured coefficients, typically by a third. Our checks add no k-points between the lines that a note describes, so a value can occasionally be off by several times what they show, above all where many bands cross near an edge, as in a supercell."}, "notes": ["Each mass is that of one parabolic band with as many electrons and the same conductivity or Seebeck coefficient.", "The values without an axis are for grains of all orientations side by side.", "While one sign of carrier conducts, the coefficient depends on how the relaxation time changes with energy, and not on its length. The second set of values has scattering in proportion to the density of states, which in doped crystals missed measurements by more, nearly always falling short, and sometimes had the wrong sign.", "The highest power factor is sought among the dopings of 10¹⁷ to 10²¹ per cm³ that give the coefficient the carriers' own sign, and leave the Fermi level within 0.5 eV of the gap.", "Doping only moves the Fermi level in the static crystal's bands, which is crude at 10²¹ per cm³. Phonon drag and polarons are left out, and whether the crystal can be so doped or so heated isn't calculated.", "The remaining notes are on the crystal's structure and ground state.", "The gap in r²SCAN is typically 20 to 30% too narrow, by our tests."], "caution": "Some of these results are doubtful; see the notes after them.", "values": {"net_doping_per_cm3": [1e+18, 1e+19, 1e+20, 1e+21], "seebeck_coefficient_microvolt_per_K": {"300 K": [-402, -212, -68, null], "600 K": [-493, -297, -123, null], "900 K": [-546, -349, -165, null]}, "seebeck_coefficient_with_scattering_by_density_of_states_microvolt_per_K": {"300 K": [-357, -171, -44, null], "600 K": [-445, -251, -87, null], "900 K": [-496, -300, -122, null]}, "seebeck_coefficient_by_axis_microvolt_per_K": {"a": {"300 K": [-402, -212, -68, null], "600 K": [-493, -297, -124, null], "900 K": [-547, -350, -166, null]}, "c": {"300 K": [-402, -212, -68, null], "600 K": [-492, -297, -122, null], "900 K": [-544, -347, -162, null]}}, "conductivity_over_relaxation_time_1e18_per_ohm_m_s": {"300 K": [0.056, 0.56, 5.4, null], "600 K": [0.055, 0.55, 5.3, null], "900 K": [0.053, 0.53, 5.2, null]}, "conductivity_over_relaxation_time_by_axis_1e18_per_ohm_m_s": {"a": {"300 K": [0.056, 0.56, 5.3, null], "600 K": [0.054, 0.54, 5.3, null], "900 K": [0.053, 0.53, 5.1, null]}, "c": {"300 K": [0.057, 0.57, 5.4, null], "600 K": [0.055, 0.55, 5.3, null], "900 K": [0.054, 0.53, 5.2, null]}}, "fermi_level_above_the_conduction_band_bottom_eV": {"300 K": [-0.05, 0.01, 0.15, null], "600 K": [-0.17, -0.04, 0.14, null], "900 K": [-0.3, -0.11, 0.11, null]}, "conductivity_mass_in_electron_masses": {"300 K": [0.5, 0.5, 0.52, null], "600 K": [0.52, 0.52, 0.53, null], "900 K": [0.53, 0.53, 0.55, null]}, "seebeck_mass_in_electron_masses": {"300 K": [0.49, 0.49, 0.5, null], "600 K": [0.5, 0.5, 0.5, null], "900 K": [0.5, 0.5, 0.5, null]}, "highest_power_factor_over_relaxation_time_1e10_W_per_m_K2_s": {"300 K": 2.9, "600 K": 8.1, "900 K": 14}, "doping_at_that_power_factor_per_cm3": {"300 K": 3e+19, "600 K": 9e+19, "900 K": 1e+20}, "seebeck_coefficient_at_that_power_factor_microvolt_per_K": {"300 K": -134, "600 K": -133, "900 K": -138}, "gap_of_these_bands_eV": 5.59}, "structure": {"cell": {"a": 4.948, "c": 26.383}, "sites": [["K", "3a", 0, 0, 0], ["Zn", "6c", 0, 0, 0.1944], ["B", "3b", 0, 0, 0.5], ["O", "9e", 0.2774, 0, 0.5], ["Cl", "6c", 0, 0, 0.2798]], "relaxed_in": "r²SCAN", "starting_structure": "a calculated one from the Materials Project"}, "ground_state": {"method": "r²SCAN", "program": "dft", "energy_above_hull_meV_per_atom": 0, "magnetic_order": "none"}, "notes_on_the_results": {"notes": ["The bands are r²SCAN's, corrected by a fit to HSE06's own levels at 51 k-points. Near the edges the fit misses a point that is left out of it by about 5 meV, on average.", "The bands have a gap of 5.59 eV, against a gap of 4.35 eV in r²SCAN with spin–orbit coupling.", "Within 0.3 eV of their bottom, the conduction bands have minima at Γ (one valley).", "The sums count the calculated bands' states within 1.2 eV of the band edges, with BoltzTraP2's limit on the Fermi function's argument (fd._FD_XMAX) set to 60. For the second set, our script finds the mean squared velocity at each energy in bins of 0.005 meV, on up to eight randomly shifted k-meshes.", "BoltzTraP2 interpolated the bands from 613 k-points that symmetry leaves distinct, and misses further points near the edges by about 1 meV. The crystal's lattice planes lie up to 8.8 Å apart, so each k-point near a band edge was put on a line of 16 across the zone, at right angles to those planes. As a check, the sums were repeated with lines of half as many, and with a Fourier series that is smoother from one line to the next, each time with other random shifts. That changes the given tables of Seebeck coefficients and conductivities by 1% or less, with a coefficient's size taken as at least 86 μV/K and at most 500.", "A null Seebeck coefficient at one doping is where the Fermi level would lie over 0.5 eV beyond the gap, which wasn't calculated."]}, "run_times": {"this_property": ["r²SCAN+SOC single point with band energies, 2 runs (9 atoms, 50 k-points): 12 s (bands at 32 k-points) and 23 s (bands at 111 k-points) on 16 vCPUs (AMD EPYC).", "r²SCAN+SOC single point with band energies, 3 runs (9 atoms, 50 k-points): from 15 s (bands at 6 k-points) to 17 s (bands at 12 k-points) on 4 vCPUs (AMD EPYC), summing to 48 s.", "Gaussian-process model of a hybrid's correction to the bands, 3 runs: 2 to 3 s each on 4 vCPUs (AMD EPYC), summing to 7 s.", "HSE06+SOC single point with band energies, 2 runs (9 atoms, 32 k-points, light settings): 2.1 min (bands at 19 k-points) and 3.1 min (bands at 24 k-points) on 16 vCPUs (AMD EPYC).", "r²SCAN+SOC single point with band energies, 3 runs (9 atoms, 50 k-points, bands at 169 k-points): 75 s to 2.9 min each on 16 vCPUs (Intel Xeon), summing to 6.7 min.", "BoltzTraP2, band interpolation and Boltzmann transport, 3 runs (9 atoms, 20 bands): from 46 s (313 irreducible k-points) to 54 s (613 irreducible k-points) on 4 vCPUs (AMD EPYC), summing to 2.5 min.", "BoltzTraP2, band interpolation and search for valleys (9 atoms, 20 bands, 112 irreducible k-points): 2 s on 4 vCPUs (AMD EPYC).", "Together these used 3.5 vCPU-hours."]}}